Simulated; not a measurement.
{"film": "amorphous InGaZnO₄", "defect": "an oxygen vacancy", "method": "Plane-wave PAW DFT in VASP 6.6.1, with the potentials In_d, Ga_d_GW, Zn, O and H, at 450 eV, in a periodic amorphous cell of about 72 metal atoms, made self-consistent at the one k-point (¼, ¼, ¼). Each run begins with a rough one in PBEsol, which in a charged cell gives a BRMIX warning, as it starts from neutral atoms. Every run is a single point at a structure that r²SCAN relaxed in our DFT code, in a cell that a learned potential had quenched. A defect's structure is a minimum from a search about one site. It needn't be the lowest there, nor its charge the stable one. The cell has one defect for about 100 O, and a uniform background cancels any charge. Its O are matched to the perfect film's by the least movement, which also names any vacant site, and a distance from the defect is from the nearest of that site and its H. r²SCAN and LAK are meta-GGAs, and HSE06 is a screened hybrid. A shift is a core electron's binding energy, as XPS sees it, less its element's mean in the perfect cell. An initial-state shift has no hole, and is that of the depth of r²SCAN's 1s level, for the metals too. A shift with the hole comes from the cost in total energy of taking an electron from one atom's O 1s, In 3d, Ga 2p or Zn 2p shell and out of the cell, while the valence electrons relax, without spin, and the atoms and the other core electrons are held. That cost less the 1s level's depth is set against its mean over eight O, or two atoms of that metal, drawn at random from the perfect cell, and the difference is added to the initial-state shift. A defect's cell is aligned with the perfect one on the levels of the half of the atoms that lie furthest from the defect. The atoms described are any hydroxyl's O, the nearest metal to any H on metal and, where electrons are trapped, the nearby metal or pair of metals whose spheres gain most s electrons in r²SCAN. Beside an H, those must also match the metals that hold the electrons in our DFT code. If that leaves no O or no metal, the most changed one is added, which is that within 4 Å whose 1s level the defect moves most, up or down. In, Ga and Zn count as bonded to O within 2.65, 2.35 and 2.5 Å, and to H within 2.45, 2.2 and 2.25, and H to O within 1.3.", "film's_making": "The film is modelled by 8 cubic, periodic and stoichiometric cells of 168 atoms, with no surface and no hydrogen of their own. A learned potential cooled each from a melt, at 10 K/ps from 1,900 to 700 K, at no pressure. r²SCAN relaxed the cells to zero pressure, though a cube keeps a shear stress of about 1 GPa, and aged them: it put a vacancy (neutral, and +2) or a proton at each O, or a hydride beside each metal atom, relaxed, undid that and relaxed again, and kept any form that was over 0.04 eV lower with no O–O or metal–metal bond. A wider search can still find lower ones. A sputtered or ALD film isn't made so, and its structure may differ.", "known_errors": "An initial-state shift can have the wrong sign beside a defect: in our first 450 or so defects, r²SCAN's hole added 0.4 to 1.0 eV at a hydroxyl, and took 0.3 to 1.0 eV from a metal with trapped electrons, 0.2 ± 0.1 from a hydride's metal and 0.1 ± 0.2 from an O beside a vacancy. Beside a charged defect that was alone, with no free carriers, the shifts would be roughly 0.2 eV higher for each positive charge and lower for each negative one, which can be 100% of them, and that isn't added. The few drawn atoms leave the zero of the shifts with a hole unsure by about 0.04 eV, or 8% of a shift of 0.5 eV. In five defects' cells, a cutoff of 600 eV or four k-points moved r²SCAN's shifts by at most 0.01 eV, or 2% of their mean size. Between gases, such shifts were within about 5% of those of PySCF with all electrons, though each metal had only two or three gases. No larger cell was tried, and no second code has repeated a film.", "lab_check": "Against hydroxyls' measured O 1s shifts in eight crystalline hydroxides and oxyhydroxides, r²SCAN's were 14% (0.16 eV) off on average, mostly too small, which passes our bar of 25%. LAK's and HSE06's were 12% off. In amorphous InGaZnO₄, ZnGa₂O₄ and ZnAl₂O₄, seven separations of O 1s from a metal's line, less the same in that metal's own oxide, were 92% (0.23 eV) off in r²SCAN, which misses that bar, though the sources themselves scatter by 0.1 to 0.3 eV. The shifts of metal–metal bonds in GaSe and InSe had the right sign and were 33% too small, but are too few for a test. No shift at a vacancy or a hydride was checked.", "series": "XPS shifts: oxygen vacancies in amorphous InGaZnO₄", "cell": {"name": "cell 6, site 73", "atoms_with_no_defect": "In24 Ga24 Zn24 O96", "side_Å": 12.75, "film's_density_g/cm³": 5.84}, "charge": "0", "metals_about_the_vacant_site_in_the_perfect_film": "In3Ga", "atoms_within_4_Å_of_the_defect_or_described_below,_by_their_numbers_in_this_cell,_xyz_in_Å": "the vacant site: 0.00 0.00 0.00; Ga 32: -1.66 -0.18 0.79; In 12: 1.55 -1.21 0.05; In 9: -0.59 -0.58 -2.17; O 163: -1.81 1.67 0.27; In 0: -0.01 2.52 -0.50; O 157: -2.44 -0.57 -1.04; O 138: -0.07 1.40 -2.32; O 154: 2.77 0.54 0.53; O 152: 1.28 -1.57 -2.10; O 133: -1.22 -0.82 2.56; O 116: 1.76 -1.36 2.17; O 149: 0.57 -3.19 0.29; Ga 41: 0.24 -1.74 3.16; O 110: 0.94 1.82 2.98; O 93: 1.90 3.09 0.19; In 2: 2.53 0.55 2.71; O 144: -1.36 -2.69 -2.25; Zn 65: -3.29 1.26 -1.37; O 108: -3.49 -0.42 1.42; Ga 30: -2.91 -2.39 -1.29", "about_this_form": ["In r²SCAN this form's highest filled level lies over the conduction edge or within 0.3 eV of it, so in a larger cell the band may take its electrons."], "atoms": [{"line": "O 1s of atom 163", "is": "the most changed O within 4 Å", "neighbours_(and_how_many_O_each_metal_has)": "Ga at 1.92 Å (4 O), Zn at 1.97 Å (4 O), In at 2.13 Å (5 O), Zn at 2.25 Å (5 O)", "from_the_defect_Å": 2.48, "in_the_perfect_film": "Ga at 1.93 Å (5 O), Zn at 1.94 Å (4 O), Zn at 2.13 Å (5 O), In at 2.16 Å (6 O)", "moved_from_there_Å": 0.17, "initial-state_shift_in_r²SCAN_eV": 0.62, "of_which_the_change_from_the_perfect_film_eV": 0.25, "shift_with_the_hole_eV": {"r²SCAN": 0.24, "LAK": 0.18, "HSE06": 0.2}}, {"line": "Ga 2p of atom 32", "is": "a metal with a share of the trapped electrons", "neighbours": "O at 1.92, 1.93, 1.95 and 2.02 Å; nearest metal Zn at 3.07 Å", "from_the_defect_Å": 1.85, "in_the_perfect_film": "O at 1.91, 1.93, 1.93, 1.94 and 2.01 Å; nearest metal Zn at 3.00 Å", "moved_from_there_Å": 0.12, "s_electrons_gained_in_r²SCAN": 0.07, "initial-state_shift_in_r²SCAN_eV": 0.56, "of_which_the_change_from_the_perfect_film_eV": 0.25, "shift_with_the_hole_eV": {"r²SCAN": -0.22, "LAK": -0.27, "HSE06": -0.27}}], "other_atoms_within_4_Å": {"columns": "the atom (and its neighbours), its distance from the defect in Å, its initial-state shift in r²SCAN, and the change in that from the perfect film, in eV", "rows": ["In 12 (5 O, was 6 O) 1.96 -0.06 0.37", "In 9 (5 O, was 6 O) 2.32 0.29 0.26", "In 0 (5 O, was 6 O) 2.57 0.40 0.04", "O 157 (InGa2Zn) 2.71 0.78 0.24", "O 138 (In3) 2.71 -0.05 0.23", "O 154 (In2GaZn) 2.88 -0.41 0.07", "O 152 (In3Ga) 2.92 -0.08 0.10", "O 133 (InGa2) 2.95 0.36 0.07", "O 116 (In2GaZn) 3.11 0.37 -0.01", "O 149 (In3) 3.25 -0.60 -0.04", "Ga 41 (4 O) 3.61 -0.13 -0.04", "O 110 (In2Zn) 3.62 -0.39 0.02", "O 93 (In2GaZn) 3.63 0.02 0.07", "In 2 (6 O) 3.75 -0.10 -0.02", "O 144 (In3Ga) 3.76 0.33 -0.04", "Zn 65 (5 O) 3.78 0.34 0.18", "O 108 (InGa2) 3.79 0.13 0.01", "Ga 30 (4 O) 3.98 0.21 0.05"]}, "initial-state_shifts_in_r²SCAN_of_the_cell's_95_O": {"mean_change_from_the_perfect_film_of_the_12_within_4_Å_eV": 0.08, "greatest_eV": {"here": 0.79, "at_the_same_sites_in_the_perfect_film": 0.78}, "number_over_+0.8_eV": {"here": 0, "at_the_same_sites_in_the_perfect_film": 0}}, "mean_seconds_for_one_hole_on_16_vCPUs,_with_the_last_two_starting_from_r²SCAN's_orbitals": {"the start in PBEsol": 216, "r²SCAN": 466, "LAK": 514, "HSE06": 2578}, "run_times": ["r²SCAN ground state, with core levels and field gradients, in VASP, 2 runs (167 to 168 atoms): 497 to 962 s each on 16 vCPUs (AMD EPYC, Intel Xeon).", "single points with a core hole in r²SCAN, then LAK, then HSE06, in VASP, 2 runs (167 atoms): 3,681 to 3,873 s each on 16 vCPUs (AMD EPYC, Intel Xeon).", "LAK ground state, with core levels and field gradients, in VASP (167 atoms): 863 s on 16 vCPUs (AMD EPYC).", "HSE06 ground state, with core levels and field gradients, in VASP (167 atoms): 3,560 s on 16 vCPUs (Intel Xeon)."]}